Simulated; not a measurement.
{"formula": "Sc4PdCu3", "space_group": "P4/mmm", "property": "optical response and colour of a metal", "method": {"name": "r²SCAN", "program": "dft", "known_error": "In our tests on 21 metals, its reflectance near 633 nm missed the measured one by 4 percentage points in the median, but by 19 to 28 in copper, TiN and AuAl₂, and in an earlier test by 38 in VN."}, "notes": ["The spectrum is that of independent particles, without local fields or spin–orbit coupling. The free electrons' damping isn't calculated, but taken as 0.1 eV. The transitions between bands are smeared by 0.1 eV, and their lifetimes, which would smooth peaks and dips, are left out.", "A reflectance is a flat surface's at normal incidence, and the colour is that of its mirror reflection in daylight. They and ε are means over polarisations. The film is free-standing and has that mean ε, and the sunlight is AM1.5G. The sphere is far smaller than the wavelength, and a value for a range is a mean over photon energy. The dip is the lowest clear local minimum from 390 to 750 nm, and its place is only rough.", "r²SCAN puts the filled d bands of Cu too high, so any transitions from them begin too low, in a true metal by some tenths of an eV.", "The lowest plasmon is taken as the first energy at which ε₁ rises through zero with an ε₂ under 2, or under 5 if that zero is sharp. The strongest peak of energy loss can lie far higher. Over 8 eV ε₁ often grazes zero, so the plasmon can be many eV wide, and another zero could have counted. Its energy hasn't been tested against measurement."], "values": {"unscreened_plasma_energy_of_free_electrons_eV": 5.4, "least_unscreened_plasma_energy_over_polarisations_eV": 5.16, "polarisation_of_plasmon_and_onset": "none, as they are those of the mean ε", "lowest_plasmon_eV": 12.64, "interband_onset_eV": null, "reflectance_percent": {"450 nm": 27, "550 nm": 39, "633 nm": 50, "650 nm": 52}, "permittivity_at_633_nm": {"ε1": -3.6, "ε2": 6.8}, "dip_in_reflectance": {"wavelength_nm": 470, "reflectance_percent": 26}, "interband_ε2": {"0.5 eV": 45, "0.75 eV": 32, "1 eV": 16, "1.25 eV": 8.1, "1.5 eV": 5.9, "2 eV": 6.3, "3 eV": 6.9, "5 eV": 9.7}, "plasmonic_quality_−ε1/ε2_at_633_nm": 0.53, "colour_CIELAB": {"L*": 69, "a*": 6, "b*": 17, "C*": 18}, "sunlight_absorbed_by_an_opaque_piece_percent": 39, "daylight_through_a_10_nm_film_percent": 55, "width_of_hyperbolic_range_eV": 0.0, "absorption_of_a_small_sphere_in_water_um2_per_um3": {"400 to 700 nm": 28, "700 to 1350 nm": 8.1}, "mean_interband_ε2_from_800_to_2500_nm": 19}, "structure": {"cell": {"a": 3.254, "c": 12.989}, "sites": [["Sc", "2g", 0, 0, 0.1282], ["Sc", "2g", 0, 0, 0.3757], ["Pd", "1c", 0.5, 0.5, 0], ["Cu", "1d", 0.5, 0.5, 0.5], ["Cu", "2h", 0.5, 0.5, 0.2522]], "relaxed_in": "r²SCAN", "starting_structure": "a calculated one from the Alexandria database"}, "ground_state": {"method": "r²SCAN", "program": "dft", "energy_above_hull_meV_per_atom": 3, "magnetic_order": "none"}, "notes_on_the_results": {"notes": ["The free electrons' plasma energy is 5.40 eV (5.5 across c and 5.2 along c). The mean ε₁ first rises through zero at 2.42 eV, but with an ε₂ of 5.5 that is too damped to count as a plasmon. The lowest zero that is sharp, or has little loss, is the plasmon at 12.64 eV.", "Up to 8 eV, the mean ε₂ of the transitions between bands has a local peak of 11 at 5.4 eV. It is already over 1 at 0.3 eV, the lowest energy that is looked at, so no onset is given. A clear window, in which it stays under 1 just above the plasmon, is looked for only where the plasmon lies under 5 eV.", "Between 0.5 and 5 eV, a small sphere of it in water absorbs with its most prominent peak at 2.34 eV, where its cross-section for each volume is 34 μm² per μm³ and ε is −0.87 + 5.9i for the polarisation that absorbs most. By 5 eV that cross-section has risen further, to 43. The sphere's plasmon needs ε₁ near −3.5 and a small ε₂.", "From 5.16 eV to 5.35 eV, ε₁ is negative for one polarisation and positive for another. But to count as hyperbolic it has to be larger in size than ε₂ in both, and no such range is 0.05 eV wide. Within that stretch it comes nearest at 5.31 eV, where ε is 0.53 + 11i across c and −0.52 + 10i along c."]}, "run_times": {"this_property": ["r²SCAN single point with independent-particle optics (8 atoms, 484 k-points, 242-point k-mesh for the optics, 130 bands, k·p interpolation between the k-points): 91 s on 4 vCPUs (AMD EPYC)."]}}